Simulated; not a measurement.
{"formula": "Ba3ZnOs2O9", "space_group": "P6_3/mmc", "property": "electric field gradients and quadrupole couplings", "method": {"name": "r²SCAN", "program": "dft", "known_error": "These runs use the DFT code's usual PAW data, as the ground state did."}, "notes": ["The gradients are for atoms at rest. Vzz is the tensor's principal value of largest size. A coupling is the size of eQVzz/h, for the isotope's tabulated quadrupole moment Q (Stone, IAEA, INDC(NDS)-0833, 2021). A site's number counts its element's sites in the structure's order.", "Spin–orbit coupling is left out, which can move the gradients at and beside Os. In our tests it moved some heavy elements' by next to nothing, and Bi's in Bi₂Se₃ by over half.", "We haven't compared a gradient at Os with measurement, so the known error doesn't cover it.", "The gradients are those of the magnetic state, whose order, uneven filling of the orbitals or slight distortion can give a site a gradient or an asymmetry that the structure's symmetry forbids. Where it makes a site's atoms differ, the largest is given. An NQR line leaves out the hyperfine field of that order, which would split it.", "The gradient at Os depends on how its open d shell is filled, which spin–orbit coupling, left out here, can change. In our tests on four salts of Fe with nearly degenerate d orbitals, the splittings were mostly 1.6 to 3 times too large.", "The remaining notes are on the crystal's structure and ground state.", "With spin–orbit coupling a gap in r²SCAN is usually too narrow, so it needn't be nearer the real one than the gap without.", "The magnetic orders were compared without spin–orbit coupling, which is strong on Os, and can change which is lowest.", "r²SCAN can choose the wrong magnetic order, or give one to a crystal that really has none."], "caution": "The crystal's structure or ground state is in some doubt; see the notes after the results.", "structure": {"cell": {"a": 5.797, "c": 14.104}, "sites": [["Ba", "2b", 0, 0, 0.25], ["Ba", "4f", "1/3", "2/3", 0.0875], ["Zn", "2a", 0, 0, 0], ["Os", "4f", "1/3", "2/3", 0.6598], ["O", "6h", 0.5089, 0.0178, 0.25], ["O", "12k", 0.1732, 0.3464, 0.5849]], "relaxed_in": "r²SCAN", "starting_structure": "a calculated one from the Open Quantum Materials Database"}, "values": {"sites": {"Ba1": {"Vzz_1e21_V_per_m2": 0.35, "asymmetry": 0.12, "isotope": "137Ba", "quadrupole_coupling_size_MHz": 1.98, "highest_NQR_line_MHz": 0.99}, "Ba2": {"Vzz_1e21_V_per_m2": 1.45, "asymmetry": 0.15, "isotope": "137Ba", "quadrupole_coupling_size_MHz": 8.27, "highest_NQR_line_MHz": 4.15}, "Zn": {"Vzz_1e21_V_per_m2": 0.75, "asymmetry": 0.61, "isotope": "67Zn", "quadrupole_coupling_size_MHz": 2.2, "highest_NQR_line_MHz": 0.62}, "Os": {"Vzz_1e21_V_per_m2": 2.48, "asymmetry": 0.03, "Vzz_axis": "along c", "isotope": "189Os", "quadrupole_coupling_size_MHz": 51.6, "highest_NQR_line_MHz": 25.8}, "O1": {"Vzz_1e21_V_per_m2": -5.82, "asymmetry": 0.07, "isotope": "17O", "quadrupole_coupling_size_MHz": 3.6, "highest_NQR_line_MHz": 1.08}, "O2": {"Vzz_1e21_V_per_m2": 8.05, "asymmetry": 0.07, "isotope": "17O", "quadrupole_coupling_size_MHz": 4.98, "highest_NQR_line_MHz": 1.49}}}, "ground_state": {"method": "r²SCAN", "program": "dft", "energy_above_hull_meV_per_atom": 0, "magnetic_order": "antiferromagnetic"}, "notes_on_the_results": {"notes": ["Among the atoms of Os, Vzz lies along 2 different directions.", "By Löwdin's projections in the DFT code, Os's d orbitals hold 5.82 electrons, and dxy + dx²−y² − (dxz + dyz)/2 − dz² is +0.02, with z along the axis of Vzz. These counts move charge from anions to cations, so they compare only between sites with like neighbours, and to about 0.03 electron. A positive imbalance makes Vzz more positive, but uneven p orbitals, which aren't counted, often outweigh it.", "The remaining notes are on the crystal's structure and ground state.", "The ground state's band edges weren't searched for again with spin–orbit coupling, so its gap with that may be too wide.", "Without a U, the gap in r²SCAN of a compound with moments on an open d shell can be several times too narrow."]}, "run_times": {"this_property": ["r²SCAN single point with electric field gradients (60 atoms, 72 k-points, spin-polarised): 2.9 min on 16 vCPUs (Intel Xeon).", "r²SCAN single point (60 atoms, 72 k-points, spin-polarised): 93 s on 16 vCPUs (AMD EPYC).", "Together these used 71 vCPU-minutes."]}}